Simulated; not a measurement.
{"formula": "Y3Pt2Si4", "space_group": "C2/m", "property": "optical response and colour of a metal", "method": {"name": "r²SCAN", "program": "dft", "known_error": "In our tests on 21 metals, its reflectance near 633 nm missed the measured one by 4 percentage points in the median, but by 19 to 28 in copper, TiN and AuAl₂, and in an earlier test by 38 in VN."}, "notes": ["The spectrum is that of independent particles, without local fields or spin–orbit coupling. The free electrons' damping isn't calculated, but taken as 0.1 eV. The transitions between bands are smeared by 0.1 eV, and their lifetimes, which would smooth peaks and dips, are left out.", "A reflectance is a flat surface's at normal incidence, and the colour is that of its mirror reflection in daylight. They and ε are means over polarisations. The film is free-standing and has that mean ε, and the sunlight is AM1.5G. The sphere is far smaller than the wavelength, and a value for a range is a mean over photon energy. The dip is the lowest clear local minimum from 390 to 750 nm, and its place is only rough.", "The lowest plasmon is taken as the first energy at which ε₁ rises through zero with an ε₂ under 2, or under 5 if that zero is sharp. The strongest peak of energy loss can lie far higher. Over 8 eV ε₁ often grazes zero, so the plasmon can be many eV wide, and another zero could have counted. Its energy hasn't been tested against measurement."], "caution": "The crystal's structure or ground state is in some doubt; see the notes after the results.", "structure": {"cell": {"a": 10.804, "b": 4.108, "c": 8.152, "beta": 101.24}, "sites": [["Y", "2a", 0, 0, 0], ["Y", "4i", 0.3343, 0, 0.3344], ["Pt", "4i", 0.3912, 0, 0.7219], ["Si", "4i", 0.0534, 0, 0.3873], ["Si", "4i", 0.2759, 0, 0.9379]], "relaxed_in": "r²SCAN", "starting_structure": "a calculated one from the Alexandria database"}, "values": {"unscreened_plasma_energy_of_free_electrons_eV": 3.26, "least_unscreened_plasma_energy_over_polarisations_eV": 2.51, "polarisation_of_plasmon_and_onset": "in the direction in which the crystal conducts best", "lowest_plasmon_eV": 16.08, "interband_onset_eV": null, "reflectance_percent": {"450 nm": 34, "550 nm": 45, "633 nm": 53, "650 nm": 53}, "permittivity_at_633_nm": {"ε1": -2.4, "ε2": 13}, "dip_in_reflectance": {"wavelength_nm": 440, "reflectance_percent": 34}, "interband_ε2": {"0.5 eV": 66, "0.75 eV": 38, "1 eV": 25, "1.25 eV": 21, "1.5 eV": 19, "2 eV": 13, "3 eV": 9.3, "5 eV": 9.5}, "plasmonic_quality_−ε1/ε2_at_633_nm": 0.18, "colour_CIELAB": {"L*": 73, "a*": 4, "b*": 12, "C*": 13}, "sunlight_absorbed_by_an_opaque_piece_percent": 48, "daylight_through_a_10_nm_film_percent": 39, "width_of_hyperbolic_range_eV": 0.0, "absorption_of_a_small_sphere_in_water_um2_per_um3": {"400 to 700 nm": 19, "700 to 1350 nm": 6.8}, "mean_interband_ε2_from_800_to_2500_nm": 31}, "ground_state": {"method": "r²SCAN", "program": "dft", "energy_above_hull_meV_per_atom": 9, "magnetic_order": "none"}, "notes_on_the_results": {"notes": ["The free electrons' plasma energy is 3.26 eV (3.6 along b, 3.5 at 30° from a and 2.5 at 41° from c). The plasmon is given for light polarised in the direction in which the crystal conducts best. That polarisation's ε₁ first rises through zero at 2.47 eV, but with an ε₂ of 7.3 that is too damped to count as a plasmon. The lowest zero that is sharp, or has little loss, is the plasmon at 16.08 eV.", "Up to 8 eV, the mean ε₂ of the transitions between bands has a local peak of 11 at 4.0 eV. For light polarised in the direction in which the crystal conducts best, the ε₂ of the transitions between bands is already over 1 at 0.3 eV, the lowest energy that is looked at, so no onset is given. A clear window, in which it stays under 1 just above the plasmon, is looked for only where the plasmon lies under 5 eV.", "At 633 nm, by axis, ε is −8.7 + 11i along b, −4.1 + 18i at 24° from c and 5.4 + 11i at 35° from a. Depending on the polarisation, the reflectance runs from 38 to 64%, a contrast of 26 points.", "Between 0.5 and 5 eV, a small sphere of it in water absorbs with its most prominent peak at 2.39 eV, where its cross-section for each volume is 23 μm² per μm³ and ε is −0.95 + 7.4i for the polarisation that absorbs most. By 5 eV that cross-section has risen further, to 50. The sphere's plasmon needs ε₁ near −3.5 and a small ε₂.", "From 4.75 eV to 6.69 eV, ε₁ is negative for one polarisation and positive for another, and that is the widest of several such stretches. But to count as hyperbolic it has to be larger in size than ε₂ in both, and no such range is 0.05 eV wide. Within that stretch it comes nearest at 5.64 eV, where ε is −2.5 + 9.3i at 27° from c and 1.8 + 6.6i at 39° from a.", "The remaining notes are on the crystal's structure and ground state.", "The crystal's relaxation moved far from the starting structure."]}, "run_times": {"this_property": ["r²SCAN single point with independent-particle optics (9 atoms, 384 k-points, 120 bands, k·p interpolation between the k-points): 27 s on 16 vCPUs (AMD EPYC)."]}}